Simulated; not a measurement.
{"formula": "Sc4SeS5", "space_group": "C2/m", "property": "point defect", "of": {"defect": "F on Se's site"}, "method": {"name": "r²SCAN supercell at one k-point, searched from several starting structures in PBEsol, corrected for its size, and set against HSE06's band edges", "program": "VASP 6.6.1, with our DFT code for the band edges and the permittivity, and pydefect 0.10.1 for the correction"}, "notes": ["Only the nearest neighbours are listed, so longer bonds may be left out."], "caution": "Some of these results are doubtful; see the notes after them.", "structure": {"cell": {"a": 16.132, "b": 3.732, "c": 7.65, "beta": 105.49}, "sites": [["Sc", "4i", 0.1809, 0, 0.1175], ["Sc", "4i", 0.495, 0, 0.7297], ["Se", "2a", 0, 0, 0], ["S", "2c", 0, 0, 0.5], ["S", "4i", 0.3386, 0, 0.1343], ["S", "4i", 0.3379, 0, 0.674]], "relaxed_in": "r²SCAN", "starting_structure": "a calculated one from the Alexandria database"}, "values": {"host_band_gap_eV": 0.99, "stable_charges": [1, 0], "transition_levels": [{"charges": "+1/0", "above_valence_band_eV": 0.97, "below_conduction_band_eV": 0.02, "kind": "shallow donor"}], "formation_energy_with_fermi_level_at_valence_band_top_eV": {"+1": 0.12, "0": 1.09}, "formation_energy_with_fermi_level_in_mid_gap_eV": 0.62, "growth_for_these_energies": {"favours_the_defect": "most", "chemical_potentials_from_elements_at_0_K_eV": {"F": -4.8, "Se": -1.54}, "in_equilibrium_with": ["the phases into which the crystal would decompose, in its place", "solid Sc₂S₃ from the Materials Project", "solid Sc₂Se₃ from the Materials Project", "solid ScF₃ from the Materials Project", "solid Sc₃S₄ (structure by analogy)"]}}, "ground_state": {"method": "r²SCAN", "program": "our DFT code", "energy_above_hull_meV_per_atom": 95, "magnetic_order": "none"}, "notes_on_the_results": {"notes": ["Charges from +1 to −1 were calculated, in a supercell of 50 atoms whose images lie 9.8 Å apart. There, at one mean-value k-point, away from Γ, VASP relaxed eleven defect structures with PBEsol, and then, with r²SCAN, the best at each charge that the defect held. A relaxation stops, often at its first step in the second functional, once it is predicted to gain under 4 meV more in the first or 8 meV in the second, and that gain is counted. One that runs out of steps may have up to 50 meV left. The size correction (after Kumagai and Oba) uses a static permittivity of 14 to 21 by axis, from our DFT code's perturbation theory with r²SCAN. That functional gives this crystal a direct gap of only 0.44 eV, so the permittivity is a rough one, from a coarse k-mesh that avoids the points of high symmetry.", "Aligned by the mean electrostatic potential, HSE06's valence-band top lies 0.28 eV below r²SCAN's, and its conduction-band bottom 0.27 eV above r²SCAN's, whose gap is 0.45 eV with the supercell's settings. Unless it is said below, a deep level stays put while those edges move, so its depth changes by that edge's shift.", "The level (+1/0) is shallow: no deeper state of its electron was found by a search that began in PBEsol, and a hydrogen-like model with a calculated band mass of 0.44 free-electron masses binds it by roughly 0.018 eV.", "At a charge of +1, it has 3 Sc at 2.16 to 2.48 Å, where Se had 6 Sc at 2.77 to 2.82 Å (of which 3 Sc are now 3.40 to 3.61 Å away), and lies 0.9 Å off the site.", "These energies put the crystal 95 meV per atom above its competing phases of other formulas, so it is taken as level with them, which narrows the chemical potentials' range or fixes them.", "At a charge of −1 the extra electrons spread widely from each of the search's usual starting structures that settled in PBEsol, whose conduction band lies too low. So four distorted starting structures were relaxed again at a k-point where that band lies 0.26 eV higher. None gave a settled structure with those electrons localised in the gap. A DX centre isn't ruled out.", "F₂ is taken as no richer than at 1000 K and 1 bar, and all else is at 0 K. No growth is in equilibrium with so unstable a crystal. Its own atoms' chemical potentials are on average 0.10 eV higher than those that are used, and one element's may be many times that, which would shift the formation energies, but not the levels.", "The remaining notes are on the crystal's structure and ground state.", "In r²SCAN, a gap as narrow as this crystal's is often half the real one, or less."], "on_the_method": {"known_error": "Twenty donors' levels were 0.15 eV from measured ones on average, but the seven deeper than 0.1 eV were 0.4 off and the worst 1.4; formation energies were 0.5 eV off for Schottky and Frenkel pairs, nearly all in halides, and a like calculation of neutral oxygen vacancies was 0.8 eV off."}}, "run_times": {"this_property": ["Our DFT code, r²SCAN single point (10 atoms, 36 k-points): 7 s on 4 vCPUs (AMD EPYC).", "Our DFT code, HSE06 single point with band energies (10 atoms, 80 k-points, bands at 2 k-points): 2.3 min on 16 vCPUs (AMD EPYC).", "Our DFT code, r²SCAN single point with band energies (10 atoms, 96 k-points, bands at 4 k-points): 12 s on 4 vCPUs (AMD EPYC).", "Our DFT code, r²SCAN DFPT permittivity and Born charges with their ground state (10 atoms, 36 k-points): 82 s on 16 vCPUs (AMD EPYC).", "Our DFT code, r²SCAN DFPT Γ-point phonons with their ground state (10 atoms, 36 k-points): 5.0 min on 16 vCPUs (AMD EPYC).", "pydefect, finite-size charge corrections, 11 runs: 2 to 3 s each on 4 vCPUs (AMD EPYC), summing to 30 s.", "Its runs, timed or not, include those on the perfect crystal, and any on an element, but not those behind its hull of competing phases."]}}